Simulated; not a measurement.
{"formula": "Hf2ZrP", "space_group": "Cmcm", "property": "orbital make-up of the electronic states", "method": {"name": "r²SCAN, with Löwdin's projections of the states", "program": "our DFT code", "known_error": "In our tests on 61 crystals, our DFT code and VASP agreed within 0.05 eV on a centre and 1 point on a share nine times in ten, but another choice of orbitals often changes a share by 10 to 60% of itself, and typically moves a centre by 0.1 eV, or by 0.3 for an early metal's d and 0.7 for a metal's p."}, "notes": ["Our DFT code projects the states on free atoms' orbitals, made orthogonal by Löwdin's method, and our own script averages over energy, so counts and shares are approximate.", "A shell's centre is the mean energy of the middle 80% of its filled states, over all its element's atoms, and its marks are the means around their 10% and 90% points. Its count includes its share of the bonds, so a formally empty shell has one too.", "Energies are from the Fermi level, and states are counted down to −17 eV. A shell may have gaps between its marks, so its centre is a mean and needn't be a level. Weight in a distant band can pull a mark far out, and the centre too.", "Densities of states are of both spins, and are converged to about 5%, except beside narrow peaks and in dips. Those at the Fermi level are averaged over about 0.1 eV, so beside a steep edge they take in its tail.", "The rest of the states lies in shells that aren't named, such as most elements' outer s, or in no orbital, as between the atoms. Most metals' empty p shells aren't projected on, so their neighbours' counts and shares take in part of that weight.", "These states are calculated without spin–orbit coupling, which would split Hf 5d."], "structure": {"cell": {"a": 3.595, "b": 10.386, "c": 8.307}, "sites": [["Hf", "8f", 0, 0.1386, 0.0437], ["Zr", "4c", 0, 0.4389, 0.25], ["P", "4c", 0, 0.7307, 0.25]], "relaxed_in": "r²SCAN", "starting_structure": "a calculated one from the Alexandria database"}, "values": {"filled_shells": {"Hf 5d": {"electrons_per_atom": 3.1, "centre_eV": -1.9, "lower_mark_eV": -5.9, "upper_mark_eV": -0.4}, "Zr 4d": {"electrons_per_atom": 3.1, "centre_eV": -1.59, "lower_mark_eV": -4.7, "upper_mark_eV": -0.3}, "P 3p": {"electrons_per_atom": 3.7, "centre_eV": -4.28, "lower_mark_eV": -5.7, "upper_mark_eV": -2.0}}, "states_at_the_fermi_level_per_eV_per_atom": 0.61, "mean_states_per_eV_per_atom_in_ranges_from_the_fermi_level": {"−1.5 to 0 eV": 0.96, "−0.3 to 0 eV": 0.72, "0 to 0.3 eV": 0.46, "0 to 1.5 eV": 0.61}, "shares_at_the_fermi_level_percent": {"Hf 5d": 60, "Zr 4d": 29, "P 3p": 2, "the rest": 9}, "states_at_the_fermi_level_per_eV_per_atom_of_its_element": {"Hf 5d": 0.73, "Zr 4d": 0.7, "P 3p": 0.053}}, "ground_state": {"method": "r²SCAN", "program": "our DFT code", "energy_above_hull_meV_per_atom": 2, "magnetic_order": "none"}, "notes_on_the_results": {"notes": ["Within 1.5 eV of the Fermi level the density of states, per eV and atom and averaged over about 0.1 eV, is highest (1.43) at −1.00 eV. It stays above half of that from −1.68 to −0.12 eV, which reaches beyond those 1.5 eV. Within 1.5 eV of the Fermi level it is lowest (0.38) at +0.30 eV."]}, "run_times": {"this_property": ["Our DFT code, r²SCAN single point with density of states (8 atoms, 605 k-points, 2,888-point k-mesh for the density of states): 33 s on 16 vCPUs (AMD EPYC)."]}}